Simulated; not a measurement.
{"formula": "ScZnSn", "space_group": "P6_3/mmc", "property": "phonon-limited electrical resistivity", "method": {"name": "Harmonic phonons and their coupling to the electrons by linear response in r²SCAN, without spin–orbit coupling, and then the Boltzmann equation, whose result our own script scales to the converged plasma energy", "program": "dft", "known_error": "In our tests it gave 0.35 to 1.6 times the measured resistivities of 37 compounds, and typically 0.85 times."}, "notes": ["The mesh of phonons stands for a supercell 13 Å wide. The electrons' smearing of 0.4 eV, with which the phonons were calculated, can hide a weak charge-density wave. For the sums over the Fermi surface, the phonons and their coupling were interpolated onto a much denser mesh.", "The resistivity that is given without an axis is the inverse of the conductivity's mean over directions, the mean free path is a mean too, and the plasma energy a root mean square.", "In our tests on 20 superconductors, λ in r²SCAN was typically 1.5 times the value inferred from experiment."], "caution": "Some of these results are doubtful; see the notes after them.", "values": {"resistivity_300K_microohm_cm": 26, "resistivity_by_axis_300K_microohm_cm": {"a": 22, "c": 36}, "resistivity_rise_300K_percent_per_K": 0.36, "resistivity_77K_microohm_cm": 4.0, "resistivity_of_8nm_wire_along_best_of_three_axes_300K_microohm_cm": 68, "current_weighted_mean_free_path_300K_nm": 18, "drude_lifetime_300K_fs": 35, "electronic_thermal_conductivity_by_wiedemann_franz_300K_W_per_m_K": 29, "plasma_energy_eV": 2.3, "plasma_energy_by_axis_eV": {"a": 2.5, "c": 2.0}, "root_mean_square_fermi_speed_1e6_m_per_s": 0.5, "states_of_both_spins_at_fermi_level_per_eV_per_atom": 0.17, "electron_phonon_coupling_lambda": 0.12, "transport_electron_phonon_coupling": 0.12, "phonon_energy_below_which_half_of_the_transport_coupling_lies_meV": 19, "phonon_energy_below_which_half_of_the_resistivity_at_77K_lies_meV": 12}, "structure": {"cell": {"a": 4.362, "c": 14.997}, "sites": [["Sc", "2a", 0, 0, 0], ["Sc", "2b", 0, 0, 0.25], ["Zn", "4f", "1/3", "2/3", 0.1631], ["Sn", "4f", "1/3", "2/3", 0.6102]], "relaxed_in": "r²SCAN", "starting_structure": "a calculated one from the Open Quantum Materials Database"}, "ground_state": {"method": "r²SCAN", "program": "dft", "energy_above_hull_meV_per_atom": 0, "magnetic_order": "none"}, "notes_on_the_results": {"notes": ["The density of states is averaged over much less than 0.1 eV, and a mean over that range differs from it.", "In μΩ cm, the resistivity is 1207 times the transport coupling, λ_tr, over the square of the plasma energy in eV, times 0.96 for how fully 300 K excites the phonons, and times 0.99 for the rest: the current favours the states that scatter least, and the bands change within kT of the Fermi level. The rise with temperature and the value at 77 K are by Ziman's formula, which at 77 K lay 10 to 80% above the full Boltzmann equation in our tests.", "The wire is a square one along a, the best of three directions at right angles, whose walls scatter every electron diffusely. Wires in other directions may differ: in our two tests on cubic metals, they gave up to 7% more in NiAl, and about twice as much in ReO₃.", "The mean free path isn't scaled to the converged plasma energy, and its convergence with the mesh for the Fermi surface wasn't checked. With an eighth of the points on the mesh for the Fermi surface, the resistivity comes out within 1%, and the wire's differs by under 1%. The full mesh's density of states is within 3% of the converged one. The phonons' own mesh wasn't refined. The phonons were calculated directly at none of the wavevectors that would double the primitive cell, so an instability there could be missed."]}, "run_times": {"this_property": ["r²SCAN single point, 2 runs (12 atoms): 14 s (54 k-points) and 30 s (576 k-points) on 4 vCPUs (Intel Xeon).", "r²SCAN relaxation (12 atoms, 243 k-points, 3 steps): 9 s on 16 vCPUs (Intel Xeon).", "r²SCAN DFPT electron–phonon coupling with its ground state, Boltzmann resistivity and Eliashberg equations (12 atoms, 243 k-points, 9-point q-mesh, 4,608-point fine k- and q-mesh): 58 min on 60 vCPUs (Intel Xeon).", "Together these used 58 vCPU-hours."]}}